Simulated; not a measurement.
{"formula": "Rb2Sr2NpO6", "space_group": "C2/m", "property": "magnetic ground state among collinear orders", "method": {"name": "r²SCAN+U (U = 1 eV on Np)", "program": "dft", "known_error": "Our tests don't give its error for the magnetic order of a compound of Np or Pu, and it can choose the wrong order, or give one to a crystal that really has none."}, "notes": ["The moments are spins alone, and a site's is that within a sphere whose radius is about 0.4 of its atom's shortest bond.", "A label such as O1 counts that element's sites, in the structure's order.", "The values with spin–orbit coupling rest on a further run, with no atom moved and the spins started along c. All the others leave it out. A small change in an actinide's spin doesn't show that the coupling matters little.", "The moments on neptunium are the spins alone, without the orbital moment, which opposes the spin and is usually as large or larger. The real moments on neptunium, and their order, may be quite different, or they may vanish.", "With spin–orbit coupling a gap in r²SCAN+U is usually too narrow, so it needn't be nearer the real one than the gap without."], "caution": "Some of these results are doubtful; see the notes after them.", "values": {"magnetic_order": "ferromagnetic", "kind_of_order_is_decided_in_this_method": false, "net_moment_μB_per_formula_unit": 1.0, "magnetisation_T": 0.053, "site_moments_μB": {"Np": 1.07, "O1": -0.05, "O2": -0.05}, "with_spin_orbit": {"sizes_of_spin_moments_μB": {"Np": 0.99}, "net_spin_moment_μB_per_formula_unit": 0.95}, "without_it_on_the_same_k_points": {"sizes_of_spin_moments_μB": {"Np": 1.07}, "net_spin_moment_μB_per_formula_unit": 1.0}, "list_of_orders": [{"order": "spins opposed in none of the Np–Np pairs at 6.19 Å and all at 6.87 Å", "energy_meV_per_magnetic_atom": 0.0}, {"order": "parallel spins", "energy_meV_per_magnetic_atom": 0}, {"order": "spins opposed in half of the Np–Np pairs at 6.19 Å and none at 6.87 Å", "energy_meV_per_magnetic_atom": 0.1}, {"order": "spins opposed in all of the Np–Np pairs at 6.19 Å and none at 6.87 Å", "energy_meV_per_magnetic_atom": 0.1}]}, "structure": {"cell": {"a": 6.322, "b": 10.646, "c": 6.868, "beta": 107.48}, "sites": [["Rb", "4g", 0, 0.171, 0], ["Sr", "4h", 0, 0.337, 0.5], ["Np", "2c", 0, 0, 0.5], ["O", "4i", 0.2162, 0, 0.3244], ["O", "8j", 0.194, 0.1448, 0.6699]], "relaxed_in": "r²SCAN+U (U = 1 eV on Np)", "starting_structure": "a calculated one from the Alexandria database"}, "ground_state": {"method": "r²SCAN+U", "program": "dft", "energy_above_hull_meV_per_atom": 15}, "notes_on_the_results": {"notes": ["By their coarse meshes of k-points, the list's energies can be several meV off.", "The lowest orders that were compared lie within 1 meV per magnetic atom of each other, so in this method the crystal would order only below about 10 K, if at all, unless other pairs of spins couple more strongly.", "The magnetic order is undecided, since the lowest states are too close to rank with confidence. One of them has opposed spins and no net moment, and the values are for another.", "This is the lowest state found from seven collinear starts. The list's distances and energies, per Np, are from rougher runs with fewer k-points, on the structure relaxed from parallel spins. With the full k-points, and relaxed only where that promised a gain, the best other state lies within 0.1 meV per Np of it. The list leaves out further states, from +0.1 up.", "The electrons with a U may settle in several states, and this is the lowest that a search found in this cell."]}}